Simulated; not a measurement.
{"material": "amorphous Ti₅₈Ca₂₄La₁₂W₆", "nominal_atomic_percent": {"Ca": 24.0, "La": 12.0, "Ti": 58.0, "W": 6.0}, "how_its_cells_were_made": "The learned potential PET-MAD-S 1.6 cooled 6 melts of about 100 atoms (starting temperature 1700 to 2000 K) at 19 to 22 K/ps, with its pressure corrected to DFT's, to 45% of their starting temperature, and then to 300 K in a few ps. VASP, in r²SCAN at one k-point, without spin, then relaxed each glass's atoms and volume at 0 K. So fast a quench leaves more disorder than a real glass has, and the composition may really crystallise or unmix.", "caution": "Some of these results are doubtful; see the notes after them.", "cell": "Number 5 of 6. One cell's values scatter about the glass's.", "atoms_in_the_cell": {"Ca": 24, "La": 12, "Ti": 58, "W": 6}, "structure": {"method": "A learned potential's quench, relaxed in r²SCAN by VASP.", "cubic_cell_side_angstrom": 13.728, "positions_angstrom": {"Ca": [[12.84, 5.01, 0.35], [13.37, 4.2, 8.54], [12.4, 12.03, 11.54], [9.74, 5.71, 7.44], [10.76, 3.37, 3.14], [0.97, 1.69, 5.94], [0.79, 12.04, 0.8], [10.78, 9.61, 9.7], [8.63, 4.43, 13.44], [10.09, 11.63, 0.67], [9.41, 13.1, 9.21], [10.44, 1.76, 6.64], [11.33, 6.25, 10.76], [2.27, 13.67, 11.93], [13.33, 0.64, 9.22], [8.19, 0.51, 13.01], [12.05, 1.33, 0.06], [4.97, 3.21, 12.39], [10.47, 2.69, 10.59], [1.15, 3.33, 11.65], [1.89, 2.17, 1.56], [12.52, 13.0, 3.57], [7.21, 2.75, 8.54], [5.66, 0.05, 10.12]], "La": [[7.41, 10.63, 11.01], [4.68, 0.06, 0.8], [1.87, 4.84, 3.53], [12.27, 11.76, 6.82], [2.7, 12.88, 3.82], [6.87, 6.14, 9.85], [6.75, 2.66, 2.43], [12.32, 8.65, 13.19], [8.56, 8.16, 13.13], [8.85, 13.69, 3.85], [12.65, 5.4, 5.37], [3.33, 3.29, 8.71]], "Ti": [[5.15, 10.95, 2.57], [1.9, 11.98, 7.09], [2.69, 5.44, 0.21], [3.72, 9.64, 4.71], [5.58, 0.04, 4.34], [5.18, 4.58, 6.66], [7.04, 6.53, 5.95], [1.51, 7.95, 3.7], [10.35, 7.41, 4.41], [10.24, 6.34, 1.85], [1.15, 8.01, 0.98], [3.1, 9.35, 7.43], [8.0, 10.54, 2.66], [8.4, 8.09, 2.53], [1.33, 9.9, 12.3], [12.69, 8.61, 5.26], [13.45, 9.73, 2.74], [1.06, 10.37, 5.08], [2.7, 9.79, 2.29], [3.81, 10.55, 0.05], [4.06, 10.99, 11.37], [1.06, 6.85, 11.7], [3.69, 6.23, 10.98], [5.63, 8.76, 6.6], [2.61, 0.17, 8.86], [8.28, 5.62, 3.6], [3.94, 7.17, 2.15], [6.45, 11.31, 13.72], [4.01, 11.57, 8.8], [4.18, 6.8, 8.14], [2.4, 5.08, 6.66], [1.23, 7.58, 6.3], [3.95, 2.73, 4.57], [10.9, 8.87, 2.09], [12.78, 7.1, 2.8], [5.87, 8.78, 0.91], [6.77, 11.22, 4.92], [1.5, 11.41, 9.81], [3.22, 7.92, 13.11], [0.34, 9.61, 7.93], [9.18, 11.54, 6.3], [4.55, 11.72, 6.3], [1.52, 6.84, 8.88], [10.4, 9.03, 6.72], [7.95, 8.5, 8.12], [5.44, 6.29, 13.31], [5.54, 5.06, 4.02], [3.92, 6.96, 5.32], [6.92, 10.92, 7.72], [2.75, 8.82, 10.29], [7.8, 3.94, 5.49], [5.42, 8.47, 11.83], [4.25, 0.77, 6.75], [5.36, 9.19, 9.29], [6.99, 13.38, 6.69], [12.62, 7.4, 7.87], [10.48, 10.23, 4.32], [6.06, 8.27, 3.79]], "W": [[6.96, 12.76, 2.09], [4.46, 4.56, 1.68], [6.16, 2.15, 5.63], [6.67, 6.2, 1.69], [0.07, 8.65, 10.26], [8.18, 8.95, 5.48]]}}, "density": {"method": "The volume that VASP's r²SCAN gave after the learned potential's quench.", "known_error": "Against 31 measured amorphous metals it was 3% high on average, and its root-mean-square error in a change was 9%.", "g_per_cm3": 4.18}, "resistivity": {"method": "Calculated by the Kubo–Greenwood formula, in r²SCAN without spin, by our plane-wave PAW DFT code, at 500 eV on a shifted 3×3×3 mesh. The formula's delta function is broadened to a half-width of 0.1 eV at 1/e of its height. The conductivity is averaged over the axes. The structure is VASP's relaxed one, with no thermal motion, so the temperature enters only by the Fermi function. Spin–orbit coupling, localisation beyond the cell, and a real sample's impurities, voids and surfaces are left out.", "known_error": "It narrowly missed our bar on 93 measured amorphous metals with under 40% of Mn, Fe and Co. It was about 10% low on average, and the root-mean-square error of the logarithm was 26% (32% among films), against 53% for one constant. By a split made afterwards, the 71 that are based on transition metals give 21% against 28%, with 83% of clearly different pairs in the right order, where our bar is 85%. All ten that measure over 300 µΩ cm came out at 0.4 to 0.7 of that. Only one of the 93 held nitrogen, and none was a boride or phosphide of an early transition metal.", "at_300_k_microohm_cm": 197.0, "at_other_broadenings_microohm_cm": {"0.05 eV": 198.0, "0.2 eV": 193.0, "0.4 eV": 189.0}, "notes_on_the_results": {"cautions": ["Among the checked alloys that were calculated at 100 to 200 µΩ cm, one constant did as well as this method (22%), so a small difference from another such alloy may not be real."]}}, "density_of_states": {"method": "Our sums over the same levels, in r²SCAN without spin, by our plane-wave PAW DFT code, each broadened by exp(−x²/s²) with s = 0.15 eV, and counting both spins.", "known_error": "It wasn't checked against measurements. A measured Sommerfeld coefficient is larger than the bare one, by the electrons' coupling to vibrations and spins.", "at_the_fermi_level_per_ev_and_atom": 1.2}, "notes_on_the_results": {"caution": ["Some or all of this alloy's cells have partly unmixed, into domains about as wide as a cell. So the values can depend on the cell's size, and needn't be a uniform glass's."]}, "run_times": ["r²SCAN ground state and Kubo–Greenwood sums in our DFT code (100 atoms): 660 s on 16 vCPUs (AMD EPYC)."]}